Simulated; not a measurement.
{"formula": "Y2FeC4", "space_group": "Ibam", "property": "Raman spectrum", "method": {"name": "harmonic modes at Γ, from force constants by displacements in r²SCAN", "program": "The DFT code, with our own scripts for the modes and their symmetries", "known_error": "In our tests on 8 metals, half of 23 measured Raman lines were met within 2.1%, but three were 13 to 15% off."}, "notes": ["Only a few kinds of bond are examined in naming a mode's motion, so it may also stretch others.", "The lines' areas aren't calculated.", "The magnetic order has less symmetry than the atoms, and the modes are averaged over its domains, so any splitting that it causes is left out.", "Scattering by magnons is left out.", "The k-points can move a metal's low modes far: in our tests a denser mesh raised one by half in one metal, and made a large imaginary one real in another.", "The remaining notes are on the crystal's structure and ground state.", "r²SCAN puts the magnetic metals Cr, Fe and Co too low in energy beside many of their compounds, so one that has been made can seem unstable, most of all where that element is among its competing phases."], "caution": "Some of these results are doubtful; see the notes after them.", "structure": {"cell": {"a": 7.452, "b": 9.663, "c": 5.009}, "sites": [["Y", "8j", 0.1579, 0.3559, 0], ["Fe", "4a", 0, 0, 0.25], ["C", "8j", 0.1638, 0.6286, 0], ["C", "8j", 0.1648, 0.0777, 0]], "relaxed_in": "r²SCAN", "starting_structure": "a calculated one from the Materials Project"}, "values": {"lines_allowed_by_symmetry": 21, "strongest_line_cm-1": null, "strongest_line_percent_of_area": null, "strongest_line_efficiency_1e-9_per_cm_per_sr": null, "total_efficiency_1e-9_per_cm_per_sr": null, "lines": [{"frequency_cm-1": 142, "symmetry": "B1g", "kinetic_energy_and_motion": "Y 99%"}, {"frequency_cm-1": 157, "symmetry": "B3g", "kinetic_energy_and_motion": "Y 93%"}, {"frequency_cm-1": 165, "symmetry": "Ag", "kinetic_energy_and_motion": "Y 97%"}, {"frequency_cm-1": 179, "symmetry": "B1g", "kinetic_energy_and_motion": "Y 98%"}, {"frequency_cm-1": 184, "symmetry": "B2g", "kinetic_energy_and_motion": "Y 70%, Fe 23%"}, {"frequency_cm-1": 199, "symmetry": "Ag", "kinetic_energy_and_motion": "Y 97%"}, {"frequency_cm-1": 226, "symmetry": "B2g", "kinetic_energy_and_motion": "Fe 70%, Y 27%"}, {"frequency_cm-1": 299, "symmetry": "B3g", "kinetic_energy_and_motion": "Fe 85%"}, {"frequency_cm-1": 372, "symmetry": "B1g", "kinetic_energy_and_motion": "Fe 76%, C 23%"}, {"frequency_cm-1": 394, "symmetry": "Ag", "kinetic_energy_and_motion": "C 97%; shifts C₂ groups"}, {"frequency_cm-1": 414, "symmetry": "B1g", "kinetic_energy_and_motion": "C 90%; shifts C₂ groups"}, {"frequency_cm-1": 416, "symmetry": "B2g", "kinetic_energy_and_motion": "C 93%; shifts C₂ groups"}, {"frequency_cm-1": 425, "symmetry": "B3g", "kinetic_energy_and_motion": "C 91%; shifts C₂ groups"}, {"frequency_cm-1": 489, "symmetry": "Ag", "kinetic_energy_and_motion": "C 99%; shifts C₂ groups"}, {"frequency_cm-1": 520, "symmetry": "B1g", "kinetic_energy_and_motion": "C 86%; shifts C₂ groups"}, {"frequency_cm-1": 529, "symmetry": "B2g", "kinetic_energy_and_motion": "C 97%; turns C₂ groups"}, {"frequency_cm-1": 531, "symmetry": "B3g", "kinetic_energy_and_motion": "C 92%; turns C₂ groups"}, {"frequency_cm-1": 561, "symmetry": "B1g", "kinetic_energy_and_motion": "C 98%; turns C₂ groups"}, {"frequency_cm-1": 590, "symmetry": "Ag", "kinetic_energy_and_motion": "C 98%; turns C₂ groups"}, {"frequency_cm-1": 1272, "symmetry": "B1g", "kinetic_energy_and_motion": "C 100%; stretches C–C"}, {"frequency_cm-1": 1329, "symmetry": "Ag", "kinetic_energy_and_motion": "C 100%; stretches C–C"}], "optical_modes_by_where_symmetry_allows_them": {"Raman": "6Ag + 7B1g + 4B2g + 4B3g", "infrared": "3B1u + 6B2u + 6B3u", "neither Raman nor infrared": "3Au"}}, "ground_state": {"method": "r²SCAN", "program": "dft", "energy_above_hull_meV_per_atom": 6, "magnetic_order": "antiferromagnetic"}, "notes_on_the_results": {"notes": ["In r²SCAN the crystal has no gap, so any laser would be in resonance.", "A separate calculation of its harmonic spectrum, by frozen waves, found no imaginary mode at its own wavevectors.", "The remaining notes are on the crystal's structure and ground state.", "DFT often gives a metal weak moments that the real one lacks, so this one's may not be real."]}, "run_times": {"this_property": ["r²SCAN finite-difference Γ-point phonons with their ground state (28 atoms, 240 k-points, spin-polarised): 2.6 h on 16 vCPUs (AMD EPYC)."]}}